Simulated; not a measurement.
{"property": "binding energies and charge levels of a defect pair", "host": "silicon", "formula": "Si", "space_group": "Fd-3m", "defect": "N on a site of Si next to Se on a site of Si", "symbol": "N_Si–Se_Si", "method": "The defects' values and the gaps are calculated by DFT, and not measured. The main ones are the hybrid HSE06's, with r²SCAN's beside them where those were obtained. The program is the DFT code, a plane-wave PAW code, at 420 eV, with one mean-value k-point in each supercell. In every functional the cell is held at r²SCAN's lattice, and the host's sites and the distances between them are r²SCAN's. At each charge r²SCAN relaxed many starts in the small cell (sites, bonds made or broken, spins and random moves), and the best of those in the main cell. HSE06 then relaxed the best few at the charges that might be stable, with further starts where a carrier might settle on one atom. In the main cell the lowest states' energies add r²SCAN's change from that k-point to a 2×2×2 mesh. Charged cells have Kumagai and Oba's correction (Phys. Rev. B 89, 195205), by our own code, with the static permittivity. Band edges are the perfect crystal's in the same functional, a hybrid's from a coarse mesh plus r²SCAN's change to a fine one, and they aren't shifted to the measured gap. As a check of the size, r²SCAN's lowest structures were relaxed again in the large cell. There is no spin–orbit coupling, dispersion term or vibrational energy. Each run's spin is collinear and fixed. Open shells with no net spin were tried only on dangling bonds in a covalent crystal, or where some moments had turned over by themselves. Holes on separate anions were mostly tried only with parallel spins, so their net spin is undecided.", "known_error": "Against 60 measured levels of pairs, most of them in Si and none a deep one in an oxide, this method's HSE06 missed by 0.09 eV on average and by at most 0.42, so close levels or spins may be in the wrong order, and 14 of the 60 came out metastable or at or beyond a band's edge. Against 18 measured binding energies HSE06 missed by 0.21 eV on average and by at most 0.74, nearly always binding too strongly. Other functionals' values weren't checked against measurements. Levels in wide-gap oxides and nitrides are probably less sure, since they move with the share of exact exchange. The large cell moved about 95% of r²SCAN's levels and bindings by 0.09 eV or less, though it tends to move a layered host's further. Searching 61 defects again, with three times the random moves, found a lower state in HSE06 for 5 of them, by 0.2 to 0.5 eV, and at 7 of 183 stable charges.", "definitions": "The two parts are nearest neighbours of their kinds of site, and an interstitial lies beside its partner or on an atom beside it. A binding energy is the separate parts' energy less the pair's, so it's positive where they attract. At a fixed charge the parts share it in the cheapest way that their counted states allow, which may leave a hole (h⁺) or an electron (e⁻) to the crystal. At a given Fermi level each has its own stable charge, and electrons come and go at that level. A neutral defect is the lowest of its neutral state and its charged ones with their carriers given to the crystal, at the band's edge or self-trapped. Each charge has the lowest sites, shape and spin that were found for it, so a level may join states on unlike sites. Levels are thermodynamic. Stable charges, structures and unlabelled values are HSE06's. A level at or just beyond an edge is of a localised state, and may lie inside the real gap, above all where HSE06's is too narrow. Another functional's values are for the same charges, from its own valence band, and may lie outside its own gap. They're left out where no such state was obtained in it, or its lowest isn't counted. A state isn't counted if a carrier has over 30% of its weight spread on the far half of the atoms, so shallow, hydrogen-like levels are missing, and such a donor or acceptor shows as charged across the gap. Nor is one in which the host breaks down at an extreme charge, by joining its anions with more holes than the parts bring or by further atoms leaving their sites, though most that have a milder charge's shape do count, as do most pairs with v_O at +2. Such states weren't searched in full. A state's energy is its cell's less the perfect cell's, with its electrons exchanged at the valence band's top and no reservoir for its atoms. Its nearest atoms are in Å from its middle. An atom's moment is the spin in its share of the cell, which can be a neighbour's dangling bond's. A small v is a vacancy.", "notes_with_values_in_HSE06_unless_they_name_another_method": [], "band_gap_eV": {"HSE06": 1.14, "r2SCAN": 0.77}, "binding_energies": {"at_fixed_charge": [{"reaction": "N_Si(0) + Se_Si(+1) → N_Si–Se_Si(+1)", "binding_eV": {"HSE06": 2.54, "r2SCAN": 2.38, "r2SCAN_in_the_large_cell": 2.37}}, {"reaction": "N_Si(0) + Se_Si(0) → N_Si–Se_Si(0)", "binding_eV": {"HSE06": 2.38, "r2SCAN": 2.25, "r2SCAN_in_the_large_cell": 2.24}}], "by_fermi_level_in_HSE06": [{"fermi_level": "the valence band's top", "reaction": "N_Si(+1) + Se_Si(+2) + 2 e⁻ → N_Si–Se_Si(+1)", "binding_eV": {"HSE06": 1.53}}, {"fermi_level": "mid-gap", "reaction": "N_Si(0) + Se_Si(+1) → N_Si–Se_Si(+1)", "binding_eV": {"HSE06": 2.54}}, {"fermi_level": "the conduction band's bottom", "reaction": "N_Si(-1) + Se_Si(0) → N_Si–Se_Si(0) + e⁻", "binding_eV": {"HSE06": 2.16}}], "between_neutral_defects_in_HSE06": {"binding_eV": {"HSE06": 2.38}, "with_their_carriers_in_the_crystal": []}}, "stable_charges_in_HSE06": [1, 0], "charge_transition_levels": [{"transition": "(+1/0)", "above_valence_band_eV": {"HSE06": 1.06, "r2SCAN": 0.71, "r2SCAN_in_the_large_cell": 0.71}, "below_conduction_band_in_HSE06_eV": 0.08}], "parts_alone": {"N_Si": {"stable_charges_in_HSE06": [1, 0, -1], "charge_transition_levels": [{"transition": "(+1/0)", "above_valence_band_eV": {"HSE06": 0.47, "r2SCAN": 0.17, "r2SCAN_in_the_large_cell": 0.17}, "below_conduction_band_in_HSE06_eV": 0.68}, {"transition": "(0/-1)", "above_valence_band_eV": {"HSE06": 0.93, "r2SCAN": 0.68, "r2SCAN_in_the_large_cell": 0.67}, "below_conduction_band_in_HSE06_eV": 0.22}]}, "Se_Si": {"stable_charges_in_HSE06": [2, 1, 0], "charge_transition_levels": [{"transition": "(+2/+1)", "above_valence_band_eV": {"HSE06": 0.54, "r2SCAN": 0.22, "r2SCAN_in_the_large_cell": 0.22}, "below_conduction_band_in_HSE06_eV": 0.61}, {"transition": "(+1/0)", "above_valence_band_eV": {"HSE06": 0.9, "r2SCAN": 0.58, "r2SCAN_in_the_large_cell": 0.57}, "below_conduction_band_in_HSE06_eV": 0.24}]}}, "states": [{"method": "HSE06, with r²SCAN's change to the finer mesh in its energy", "charge": 1, "stable_for_fermi_levels_eV": [0.0, 1.06], "net_spin_μB": 0, "structure": "One N lies 0.68 Å from a 4-fold site of Si, with 3 Si at 1.83 Å. One Se lies on a 4-fold site of Si, with 3 Si at 2.41 Å. Those two atoms are 3.16 Å apart.", "energy_eV": {"HSE06": -4581.769}, "of_which_Kumagai_Oba_correction_eV": 0.1, "nearest_atoms": ["N -0.91 -0.91 -0.91", "Se 0.91 0.91 0.91", "Si 0.46 -1.76 -1.76", "Si -1.77 0.46 -1.76", "Si -1.76 -1.76 0.46", "Si 2.30 -0.49 2.30", "Si -0.49 2.30 2.30", "Si 2.30 2.30 -0.49"]}, {"method": "HSE06, with r²SCAN's change to the finer mesh in its energy", "charge": 0, "stable_for_fermi_levels_eV": [1.06, 1.14], "net_spin_μB": 1, "structure": "One N lies 0.68 Å from a 4-fold site of Si, with 3 Si at 1.83 Å. One Se lies on a 4-fold site of Si, with 3 Si at 2.41 to 2.43 Å. Those two atoms are 3.18 Å apart. No atom near it has a moment of 0.1 μB.", "energy_eV": {"HSE06": -4580.71}, "of_which_Kumagai_Oba_correction_eV": 0, "nearest_atoms": ["N 0.92 -0.92 -0.92", "Se -0.92 0.92 0.92", "Si 1.77 0.46 -1.77", "Si -0.46 -1.76 -1.77", "Si 1.77 -1.76 0.46", "Si -2.29 -0.51 2.29", "Si 0.52 2.28 2.31", "Si -2.31 2.28 -0.52"]}], "search": {"charges_tried": [-3, -2, -1, 0, 1, 2, 3, 4, 5], "r2SCAN_relaxations_in_the_small_cell": 334, "r2SCAN_relaxations_in_the_main_cell": 12, "HSE06_relaxations": 4}, "host_crystal": {"lattice": "relaxed in r²SCAN", "primitive_cell_Å": ["0.0000 2.7221 -2.7221", "-2.7221 -2.7221 0.0000", "0.0000 2.7221 2.7221"], "atoms_Å": ["Si -2.0415 0.6805 -2.0416", "Si -0.6805 2.0416 2.0416"], "static_permittivity_in_r2SCAN_xx_yy_zz": [11.7, 11.7, 11.7], "supercells": {"small": {"atoms": 64, "nearest_image_Å": 10.9}, "main": {"atoms": 216, "nearest_image_Å": 16.3, "matrix": [[-3, -6, -3], [-3, 0, 3], [-3, 0, -3]], "k_point": [0.23, -0.23, -0.25]}, "large": {"atoms": 512, "nearest_image_Å": 21.8}}}, "run_times": ["search of many r²SCAN relaxations, four at a time, in the small cell, 13 runs (64 atoms): 262 to 1,291 s each on 16 vCPUs (AMD EPYC, Intel Xeon).", "r²SCAN relaxation, in the main cell, 13 runs: 70 to 237 s each on 8 vCPUs (AMD EPYC).", "HSE06 band edges, in the primitive cell (2 atoms): 7 s on 32 vCPUs (AMD EPYC).", "r²SCAN band edges, in the primitive cell, 2 runs (2 atoms): 6 to 14 s each on 32 vCPUs (AMD EPYC).", "HSE06 relaxation, in the main cell, 5 runs: 7 to 16 s each on one H100.", "r²SCAN single point, in the main cell on 2×2×2 k-points, 7 runs: 87 to 330 s each on 16 vCPUs (AMD EPYC, Intel Xeon).", "r²SCAN single point, in the main cell, 3 runs: 68 to 179 s each on 8 vCPUs (AMD EPYC).", "r²SCAN relaxation, in the large cell: 113 s on 32 vCPUs (AMD EPYC).", "r²SCAN relaxation, in the large cell, 3 runs: 10 to 16 s each on one H100."]}